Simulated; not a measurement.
{"formula": "YCu3Mn4O12", "space_group": "Im-3", "property": "relaxed structure and formation energy", "method": {"name": "r²SCAN+U (U = 1.7 eV on Mn)", "program": "dft", "known_error": "On oxides and halides with a U in our tests, it missed measured formation enthalpies by 0.03 eV per atom and volumes by 1% on average. Its competing phases and elements may have used any of our builds. Put on one zero, their energies agreed within 0.13 meV per atom in nine of ten, but about one magnetic run in fifty ended in another state."}, "notes": ["A learned potential took the relaxation's first steps, and DFT finished it. No distortion of lower symmetry was looked for, except any that an order of spins or orbitals brings, so the crystal may be unstable against one.", "The hull is built from a list of measured and predicted phases of these elements, in the same method. Most of those were relaxed by a learned potential and then loosely by DFT, which in a few left the potential's cell as it was.", "The energies of the metals with a U, and of O₂, F₂ and Cl₂, each have a shift that is fitted to measured formation enthalpies.", "The states at the Fermi level are averaged over about 0.1 eV.", "The formation energy is relative to hcp Y (ferromagnetic in r²SCAN, unlike the real metal; the moments lower that metal by about 40 meV per Y atom), fcc Cu, Mn's fitted energy and O₂'s fitted energy.", "r²SCAN binds monovalent Cu in oxides too weakly against divalent Cu and the metal, by about 0.1 eV for each Cu atom in our test against measurement. So it makes Cu₂O unstable against CuO and Cu, though the real one is stable.", "r²SCAN+U can choose the wrong magnetic order, or give one to a crystal that really has none."], "caution": "Some of these results are doubtful; see the notes after them.", "values": {"formation_energy_eV_per_atom": -1.862, "energy_above_hull_meV_per_atom": 11, "band_gap_eV": 0.0, "states_at_fermi_level_per_eV_per_atom": 0.17, "unenhanced_sommerfeld_coefficient_mJ_per_K2_per_mol_of_atoms": 0.4, "density_g_per_cm3": 6.01, "volume_Å3_per_atom": 9.55, "magnetic_order": "ferrimagnetic", "kind_of_order_is_decided_in_this_method": true, "net_moment_μB_per_formula_unit": 10.0, "dimensions_of_bonding": 3, "is_polar": false, "nearest_neighbours_Å": {"Mn–O": 1.92, "Cu–O": 1.95, "Y–O": 2.52}, "neighbours": {"Y": "12 O at 2.52 Å [YO₁₂ icosahedron]", "Cu": "8 O (4 at 1.95 and 4 at 2.76 Å) [CuO₄ square, angles 83 to 97°; 4 more O at 3.19 Å]", "Mn": "6 O at 1.92 Å [MnO₆ octahedron]", "O": "2 Mn at 1.92 Å, 2 Cu at 1.95 and 2.76 Å and 1 Y at 2.52 Å"}, "shortest_distances_of_other_pairs_Å": {"Y–Mn": 3.14, "Cu–Mn": 3.14, "Y–Cu": 3.63, "Cu–Cu": 3.63, "Mn–Mn": 3.63}, "lowest_mixture_of_other_formulas": [{"formula": "YMn2O5", "space_group": "Pbam", "share_of_atoms": 0.4, "formation_energy_eV_per_atom": -2.673, "structure_is_from": "the Materials Project"}, {"formula": "CuO", "space_group": "C2/c", "share_of_atoms": 0.3, "formation_energy_eV_per_atom": -0.845, "structure_is_from": "the Materials Project"}, {"formula": "MnO2", "space_group": "P4_2/mnm", "share_of_atoms": 0.3, "formation_energy_eV_per_atom": -1.836, "structure_is_from": "the Materials Project"}], "energy_above_that_mixture_meV_per_atom": 11}, "measured": ["Measured at an unlisted temperature: a = 7.254 Å (Collomb et al., Journal of Magnetism and Magnetic Materials, 1983; COD 1008219). The relaxed volume is 0.1% larger. In the measured cell, the relaxed fractional coordinates put every atom within 0.03 Å of its measured place.", "Measured: saturation moment per atom 0.47 μB.", "Measured: saturation moment per atom 0.47 μB (distorted perovskite, NaMn7O12 type, 4.2 K, magnetisation isotherms).", "Measured: volume 9.54 Å³/atom (diffraction)."], "structure": {"cell": {"a": 7.256}, "sites": [["Y", "2a", 0, 0, 0], ["Cu", "6b", 0, 0.5, 0.5], ["Mn", "8c", 0.25, 0.25, 0.25], ["O", "24g", 0, 0.1772, 0.298]], "relaxed_in": "r²SCAN+U (U = 1.7 eV on Mn)", "before_relaxation": {"source": "a calculated one from the Materials Project", "space_group": "Immm", "cell": {"a": 7.312, "b": 7.449, "c": 7.493}, "sites": [["Y", "2a", 0, 0, 0], ["Cu", "2b", 0, 0.5, 0.5], ["Cu", "2c", 0.5, 0.5, 0], ["Cu", "2d", 0.5, 0, 0.5], ["Mn", "8k", 0.25, 0.25, 0.25], ["O", "8l", 0, 0.17, 0.2981], ["O", "8m", 0.3031, 0, 0.167], ["O", "8n", 0.1719, 0.3067, 0]]}}, "notes_on_the_results": {"notes": ["The crystal's relaxation began in space group Immm with 20 atoms in the primitive cell, and ended within 0.03 Å of the higher symmetry of space group Im-3.", "Through its 12 O, Y shares faces with 8 Mn, edges with 6 Cu, and corners with 12 Cu. Through its 8 O, Cu shares edges with 2 Y, 4 Cu and 8 Mn, and corners with 4 Y. Through its 6 O, Mn shares faces with 2 Y, edges with 6 Cu, and corners with 6 Mn (Mn–O–Mn 142°).", "No other structure of this formula was found to lie lower.", "The relaxed crystal is itself among the listed phases, and the Materials Project or the COD lists a sample in its space group.", "Occupations of the d shells' natural orbitals, out of 1 for each spin, with U = 1.7 eV on Mn: Mn, majority 0.99 × 3, 0.57 × 2 and minority 0.27 × 2, 0.13, 0.11 × 2.", "The electrons with a U may settle in several states, and this is the lowest that a search found in this cell.", "The crystal comes out as a metal with its U, which suits insulators: a U favours moments, and an order of charges or orbitals that would open a gap can be missed."]}, "run_times": {"relaxation_and_ground_state": ["The learned potential PET-OMat, first guess at the structure, which DFT may not use (20 atoms): 7 s on 4 vCPUs (AMD EPYC).", "r²SCAN+U single point, 11 runs (20 atoms, spin-polarised): from 11 s (3×3×3 k-mesh, light settings) to 29 s (45 k-points) on 4 vCPUs (AMD EPYC), summing to 3.4 min.", "r²SCAN+U single point, 15 runs (spin-polarised, light settings): from 11 s (20 atoms, 192 k-points) to 66 s (40 atoms, 96 k-points) on 16 vCPUs (AMD EPYC), summing to 7.6 min.", "r²SCAN+U search for the lowest filling of the orbitals, 2 runs (20 atoms, 16 k-points, spin-polarised, light settings): 14 to 63 s each on 4 vCPUs (AMD EPYC).", "r²SCAN+U single point (20 atoms, 45 k-points, spin-polarised): 43 s on 4 vCPUs (AMD EPYC).", "r²SCAN+U relaxation, 4 runs (20 atoms, spin-polarised): from 31 s (192 k-points, 7 steps) to 54 s (500 k-points, 4 steps) on 16 vCPUs (AMD EPYC), summing to 2.7 min.", "r²SCAN+U single point with band energies, 3 runs (20 atoms, 500 k-points, spin-polarised): from 23 s (bands at 29 k-points) to 49 s (bands at 228 k-points) on 16 vCPUs (AMD EPYC), summing to 1.7 min.", "Together these used 3.6 vCPU-hours."]}}